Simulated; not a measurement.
{"formula": "SrRhGa3", "space_group": "P6_3/mmc", "property": "plasma frequency and Fermi velocity", "method": {"name": "r²SCAN", "program": "The DFT code and BoltzTraP2 26.3.1", "known_error": "In our tests on 28 metals, its plasma frequencies missed the measured ones by 13% in the median and were mostly too high, most of all in the magnets Fe and FeSn, at 1.7 and 2.6 times the measured."}, "notes": ["BoltzTraP2 interpolated the bands from 243 irreducible k-points. The sums over the Fermi surface are at 300 K, without spin–orbit coupling. The plasma frequency is Drude's, unscreened. All electrons are taken to have one mean free path λ, which isn't calculated. Correlations that make electrons heavier are left out."], "values": {"plasma_frequency_eV": 4.57, "rms_fermi_velocity_1e5_m_per_s": 5.3, "resistivity_times_mean_free_path_1e-16_ohm_m2": 13.3, "lowest_plasma_frequency_eV": 3.79, "highest_plasma_frequency_eV": 4.91, "resistivity_times_mean_free_path_along_best_axis_1e-16_ohm_m2": 11.7, "resistivity_times_mean_free_path_along_worst_axis_1e-16_ohm_m2": 18.2}, "structure": {"cell": {"a": 6.361, "c": 5.694}, "sites": [["Sr", "2c", "1/3", "2/3", 0.25], ["Rh", "2a", 0, 0, 0], ["Ga", "6h", 0.8123, 0.6246, 0.25]], "relaxed_in": "r²SCAN", "starting_structure": "a calculated one from the Alexandria database"}, "ground_state": {"method": "r²SCAN", "program": "dft", "energy_above_hull_meV_per_atom": 120, "magnetic_order": "none"}, "notes_on_the_results": {"notes": ["The plasma frequency is 4.91 eV in the ab plane and 3.79 along c, with a root mean square of 4.57. On their own k-mesh, these sums have 0.57 states per eV and atom at the Fermi level.", "The resistivity times λ is 11.7 × 10⁻¹⁶ Ω m² in the ab plane and 18.2 along c, with a harmonic mean of 13.3."]}, "run_times": {"this_property": ["r²SCAN single point with band energies (10 atoms, 252 k-points, bands at 50 k-points): 26 s on 4 vCPUs (Intel Xeon).", "r²SCAN single point with band energies, 4 runs (10 atoms, 252 k-points): from 12 s (bands at 112 k-points) to 23 s (bands at 320 k-points) on 16 vCPUs (Intel Xeon), summing to 78 s.", "BoltzTraP2, band interpolation and Boltzmann transport, 3 runs (10 atoms, 6 bands): from 6 s (50 irreducible k-points) to 7 s (243 irreducible k-points) on 4 vCPUs (AMD EPYC), summing to 20 s.", "Together these used 24 vCPU-minutes."]}}